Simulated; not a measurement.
{"formula": "C3H10N2TeZn", "space_group": "Pbcm", "property": "refractive index and optical absorption", "method": {"name": "r²SCAN+rVV10 by independent particles, moved to HSE06's gap, without excitons, local fields, phonons or spin–orbit coupling", "program": "dft", "known_error": "In our tests on 54 crystals with direct gaps over 1.2 eV, it missed the refractive index measured below the gap by 3% on average, while Abbe numbers were about a quarter too high, and absorption near the edge was often only half the measured."}, "notes": ["Local fields would lower the index and the absorption most for light polarised perpendicular to its chains. If p, d or f levels of Te form a band edge, spin–orbit coupling mixes them, which can shrink the spread between polarisations.", "The remaining notes are on the crystal's structure and ground state.", "The gap in r²SCAN+rVV10 is typically 20 to 30% too narrow, by our tests."], "caution": "Some of these results are doubtful; see the notes after them.", "values": {"refractive_index_at_long_wavelengths": 1.88, "electronic_permittivity": 3.54, "refractive_index_at_589_nm": 1.94, "refractive_index_at_589_nm_by_polarisation": {"along a": 1.95, "along b": 2.0, "along c": 1.87}, "birefringence_at_long_wavelengths": 0.114, "birefringence_at_589_nm": 0.13, "abbe_number": 21, "onset_of_direct_absorption_at_1_per_μm_eV": 4.35, "onset_above_band_gap_eV": 0.08, "onset_of_direct_absorption_at_10_per_μm_eV": 4.81, "direct_absorption_at_589_nm_per_μm": 0, "efficiency_of_an_ideal_solar_cell_0.5_μm_thick_by_direct_absorption_percent": 0.0}, "structure": {"cell": {"a": 9.835, "b": 6.961, "c": 10.195}, "sites": [["N", "8e", 0.2053, 0.0432, 0.108], ["H", "4d", 0.3893, 0.2523, 0.25], ["H", "4d", 0.4812, 0.578, 0.25], ["H", "8e", 0.1765, 0.4966, 0.5151], ["H", "8e", 0.1846, 0.1868, 0.1163], ["H", "8e", 0.3705, 0.6436, 0.6204], ["H", "8e", 0.4078, 0.0752, 0.0399], ["Zn", "4d", 0.0881, 0.9063, 0.25], ["C", "4d", 0.4082, 0.097, 0.25], ["C", "8e", 0.353, 0.0119, 0.1231], ["Te", "4d", 0.154, 0.5469, 0.25]], "relaxed_in": "r²SCAN+rVV10", "starting_structure": "a measured one from the Crystallography Open Database"}, "ground_state": {"method": "r²SCAN+rVV10", "program": "dft", "energy_above_hull_meV_per_atom": 51, "magnetic_order": "none"}, "notes_on_the_results": {"notes": ["Every transition is moved up by 0.69 eV, which makes the least direct gap 4.33 eV, as in HSE06. The band gap in HSE06 is 4.27 eV, and without phonons nothing is absorbed between the two.", "The transition across r²SCAN+rVV10's least direct gap, at Γ, is allowed: its Kane energy 2|p|²/m is 1.87 eV, as a mean over polarisations (0.00 along a, 0.00 along b and 5.6 along c).", "Some polarisation reaches 1 per μm at 4.33 eV, and at 4.65 eV all of them do, a spread of 0.32 eV. By axis, it is first reached at 4.63 eV along a, 4.65 eV along b and 4.33 eV along c.", "Up to 11 eV, the mean ε₂, smoothed by 0.1 eV, has peaks of 6.6 at 5.6 eV and 5.2 at 6.5 eV.", "Spin–orbit coupling, which is left out, narrows the least direct gap by 0.14 eV, and may move the onsets by as much.", "The onsets share the error of HSE06's gap. In our tests on crystals other than halides to which it gave 4 to 6 eV, HSE06 missed 14 measured band gaps by 0.4 eV on average, nearly always too narrow, and 28 edges of absorption by as much, either way."]}, "run_times": {"this_property": ["HSE06 single point with band energies (68 atoms, 12 k-points, bands at 7 k-points): 27 s on 32 vCPUs (AMD EPYC).", "r²SCAN+rVV10 single point with independent-particle optics (68 atoms, 24 k-points, 12-point k-mesh for the optics, 287 bands, k·p interpolation between the k-points): 86 s on 16 vCPUs (AMD EPYC).", "r²SCAN+rVV10 single point with independent-particle optics (68 atoms, 24 k-points, 1 k-point for the optics, 104 empty bands): 28 s on 16 vCPUs (AMD EPYC).", "Together these used 45 vCPU-minutes."]}}